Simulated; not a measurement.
{"formula": "Ni2IrSb6", "space_group": "P-31m", "property": "relaxed structure and formation energy", "method": {"name": "r²SCAN", "program": "dft", "known_error": "On compounds other than oxides and halides in our tests, it missed measured formation enthalpies by 0.06 eV per atom and volumes by 1.6% on average. Its competing phases and elements may have used any of our builds. Put on one zero, their energies agreed within 0.13 meV per atom in nine of ten, but about one magnetic run in fifty ended in another state."}, "notes": ["A learned potential took the relaxation's first steps, and DFT finished it. No distortion of lower symmetry was looked for, except any that an order of spins or orbitals brings, so the crystal may be unstable against one.", "The values with spin–orbit coupling rest on a further run, with no atom moved. All the others leave it out.", "The hull is built from a list of measured and predicted phases of these elements, in the same method. Most of those were relaxed by a learned potential and then loosely by DFT, which in a few left the potential's cell as it was.", "In our tests the cohesive energies of 22 transition metals missed by 0.4 eV per atom on average, and a compound carries its elements' errors in proportion.", "The states at the Fermi level are averaged over about 0.1 eV.", "The formation energy is relative to ferromagnetic fcc Ni, fcc Ir and rhombohedral Sb.", "Our list of phases has no other structure of this formula, so none was compared."], "structure": {"cell": {"a": 6.668, "c": 5.042}, "sites": [["Ni", "2c", "1/3", "2/3", 0], ["Ir", "1b", 0, 0, 0.5], ["Sb", "6k", 0.3537, 0, 0.261]], "relaxed_in": "r²SCAN", "before_relaxation": {"source": "a calculated one from the Alexandria database", "space_group": "P-31m", "cell": {"a": 6.719, "c": 5.072}, "sites": [["Ni", "2c", "1/3", "2/3", 0], ["Ir", "1b", 0, 0, 0.5], ["Sb", "6k", 0.3533, 0, 0.261]]}}, "values": {"formation_energy_eV_per_atom": -0.231, "energy_above_hull_meV_per_atom": 69, "cohesive_energy_eV_per_atom": 3.75, "band_gap_eV": 0.0, "states_at_fermi_level_per_eV_per_atom": 0.29, "unenhanced_sommerfeld_coefficient_mJ_per_K2_per_mol_of_atoms": 0.68, "density_g_per_cm3": 8.9, "volume_Å3_per_atom": 21.57, "magnetic_order": "none", "formation_energy_with_spin_orbit_eV_per_atom": -0.226, "band_gap_with_spin_orbit_eV": 0.0, "states_at_fermi_level_with_spin_orbit_per_eV_per_atom": 0.29, "dimensions_of_bonding": 3, "is_polar": false, "nearest_neighbours_Å": {"Ni–Sb": 2.53, "Ir–Sb": 2.65}, "neighbours": {"Ni": "6 Sb at 2.53 Å [octahedron, angles 81 to 95°]", "Ir": "6 Sb at 2.65 Å [octahedron, angles 79 to 101°]", "Sb": "2 Ni at 2.53 Å, 1 Ir at 2.65 Å and 1 Sb at 3.10 Å"}, "shortest_distances_of_other_pairs_Å": {"Ni–Ni": 3.85}, "lowest_mixture_of_other_formulas": [{"formula": "IrSb3", "space_group": "Im-3", "share_of_atoms": 0.444, "formation_energy_eV_per_atom": -0.403, "structure_is_from": "the Materials Project"}, {"formula": "NiSb2", "space_group": "Pnnm", "share_of_atoms": 0.333, "formation_energy_eV_per_atom": -0.193, "structure_is_from": "the Materials Project"}, {"formula": "NiSb", "space_group": "P6_3/mmc", "share_of_atoms": 0.222, "formation_energy_eV_per_atom": -0.255, "structure_is_from": "the Materials Project"}], "energy_above_that_mixture_meV_per_atom": 69}, "notes_on_the_results": {"notes": ["No lower state came from starting with parallel spins."]}, "run_times": {"relaxation_and_ground_state": ["The learned potential PET-OMat, first guess at the structure, which DFT may not use (9 atoms): 12 s on 4 vCPUs (Intel Xeon).", "r²SCAN single point, 5 runs (9 atoms): from 9 s (162 k-points, light settings) to 20 s (640 k-points) on 4 vCPUs (AMD EPYC), summing to 72 s.", "r²SCAN relaxation (9 atoms, 288 k-points, 6 steps): 10 s on 16 vCPUs (Intel Xeon).", "r²SCAN single point with band energies (9 atoms, 288 k-points, bands at 157 k-points): 8 s on 16 vCPUs (Intel Xeon).", "r²SCAN single point with density of states (9 atoms, 96 k-points, 768-point k-mesh for the density of states): 20 s on 4 vCPUs (AMD EPYC).", "r²SCAN+SOC single point with density of states (9 atoms, 96 k-points, 768-point k-mesh for the density of states): 17 s on 16 vCPUs (Intel Xeon).", "Together these used 16 vCPU-minutes."]}}